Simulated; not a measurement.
{"formula": "BaMoO3", "space_group": "C222_1", "property": "electric field gradients and quadrupole couplings", "method": {"name": "r²SCAN+U (U = 2.7 eV on Mo)", "program": "dft", "known_error": "In our tests on 74 crystals, none a known magnet or with a U, 83 quadrupole couplings lay typically 10% from the measured ones, but small ones can be far off, and in four salts with nearly degenerate d orbitals Fe's Mössbauer splittings were mostly 1.6 to 3 times too large."}, "notes": ["The gradients are for atoms at rest. Vzz is the tensor's principal value of largest size. A coupling is the size of eQVzz/h, for the isotope's tabulated quadrupole moment Q (Stone, IAEA, INDC(NDS)-0833, 2021). A site's number counts its element's sites in the structure's order.", "The gradients are those of the magnetic state, whose order, uneven filling of the orbitals or slight distortion can give a site a gradient or an asymmetry that the structure's symmetry forbids. Where it makes a site's atoms differ, the largest is given. An NQR line leaves out the hyperfine field of that order, which would split it.", "The remaining notes are on the crystal's structure and ground state.", "The gap in r²SCAN+U may be too narrow, but a U on Mo or W can also open a gap in a crystal that is really a metal.", "r²SCAN+U can choose the wrong magnetic order, or give one to a crystal that really has none.", "With a U, an order of the d orbitals can distort a crystal far more than it really does."], "caution": "Some of these results are doubtful; see the notes after them.", "values": {"sites": {"Ba1": {"Vzz_1e21_V_per_m2": -2.0, "asymmetry": 0.68, "isotope": "137Ba", "quadrupole_coupling_size_MHz": 11.4, "highest_NQR_line_MHz": 6.14}, "Ba2": {"Vzz_1e21_V_per_m2": 3.26, "asymmetry": 0.01, "isotope": "137Ba", "quadrupole_coupling_size_MHz": 18.6, "highest_NQR_line_MHz": 9.31}, "Mo": {"Vzz_1e21_V_per_m2": -8.84, "asymmetry": 0.63, "isotope": "95Mo", "quadrupole_coupling_size_MHz": 4.7, "highest_NQR_line_MHz": 1.32}, "O1": {"Vzz_1e21_V_per_m2": 2.45, "asymmetry": 0.65, "Vzz_axis": "towards a neighbouring Mo", "isotope": "17O", "quadrupole_coupling_size_MHz": 1.51, "highest_NQR_line_MHz": 0.425}, "O2": {"Vzz_1e21_V_per_m2": -2.59, "asymmetry": 0.32, "Vzz_axis": "at 86° to its shortest bond (to Mo)", "isotope": "17O", "quadrupole_coupling_size_MHz": 1.61, "highest_NQR_line_MHz": 0.473}, "O3": {"Vzz_1e21_V_per_m2": -3.16, "asymmetry": 0.62, "Vzz_axis": "at 77° to its shortest bond (to Mo)", "isotope": "17O", "quadrupole_coupling_size_MHz": 1.95, "highest_NQR_line_MHz": 0.551}, "O4": {"Vzz_1e21_V_per_m2": 3.92, "asymmetry": 0.93, "Vzz_axis": "towards a neighbouring Mo", "isotope": "17O", "quadrupole_coupling_size_MHz": 2.43, "highest_NQR_line_MHz": 0.649}}}, "structure": {"cell": {"a": 5.899, "b": 10.099, "c": 9.685}, "sites": [["Ba", "4a", 0.0025, 0, 0], ["Ba", "4b", 0, 0.6729, 0.25], ["Mo", "8c", 0.0001, 0.3361, 0.3862], ["O", "4a", 0.5036, 0, 0], ["O", "4b", 0, 0.182, 0.25], ["O", "8c", 0.2337, 0.4132, 0.2568], ["O", "8c", 0.247, 0.2509, 0.0056]], "relaxed_in": "r²SCAN+U (U = 2.7 eV on Mo)", "starting_structure": "a calculated one from the Open Quantum Materials Database"}, "ground_state": {"method": "r²SCAN+U", "program": "dft", "energy_above_hull_meV_per_atom": 73, "magnetic_order": "antiferromagnetic"}, "notes_on_the_results": {"notes": ["By Löwdin's projections, O2's p orbital along the axis of Vzz holds 1.69 electrons, and the two across it 1.63 each on average; O3's p orbital along the axis of Vzz holds 1.70 electrons, and the two across it 1.63 each on average; O4's p orbital along the axis of Vzz holds 1.59 electrons, and the two across it 1.70 each on average. These counts move charge from anions to cations, so they compare only between sites with like neighbours, and to about 0.03 electron. In our tests an imbalance of under 0.2 electron followed the gradient poorly.", "Where the asymmetry is near 1, Vzz's sign and axis say little.", "The remaining notes are on the crystal's structure and ground state.", "The crystal's relaxation began in space group P6_3/mmc with 20 atoms in the primitive cell, and didn't keep that symmetry.", "The crystal lies 73 meV per atom above another structure of this formula, one built by analogy with a form of SrMoO₃, in space group P4/mmm.", "Another structure of this formula, one from the Materials Project in space group P4/mmm, lies 54 meV per atom below the crystal.", "The electrons with a U may settle in several states, and this is the lowest that a search found in this cell.", "A U works against bonds between atoms of Mo or W, and favours moments in their place: in our tests with r²SCAN, it removed the pairs of MoO₂'s measured structure, and took the real La₂Mo₂O₇ from 9 to 67 meV per atom above the hull. This crystal has such bonds, so its energy above the hull is probably too high. Here such atoms have moments and lie near enough to bond, so those moments, the structure and any gap may be false."]}, "run_times": {"this_property": ["r²SCAN+U single point with electric field gradients (40 atoms, 72 k-points, spin-polarised): 2.7 min on 16 vCPUs (AMD EPYC).", "r²SCAN+U single point (40 atoms, 72 k-points, spin-polarised): 3.3 min on 16 vCPUs (AMD EPYC).", "Together these used 95 vCPU-minutes."]}}